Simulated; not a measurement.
{"formula": "Gd6Ni2Sn", "space_group": "Immm", "property": "relaxed structure and formation energy", "method": {"name": "r²SCAN", "program": "dft", "known_error": "On alloys and other crystals with few anions or none in our tests, it missed measured formation enthalpies by 0.05 eV per atom and volumes by 1.5% on average. Its competing phases and elements may have used any of our builds. Put on one zero, their energies agreed within 0.13 meV per atom in nine of ten, but about one magnetic run in fifty ended in another state."}, "notes": ["A learned potential took the relaxation's first steps, and DFT finished it. No distortion of lower symmetry was looked for, except any that an order of spins or orbitals brings, so the crystal may be unstable against one.", "The values with spin–orbit coupling rest on a further run, with no atom moved and the spins started along c. All the others leave it out.", "The hull is built from a list of measured and predicted phases of these elements, in the same method. Most of those were relaxed by a learned potential and then loosely by DFT, which in a few left the potential's cell as it was.", "In our tests the cohesive energies of 22 transition metals missed by 0.4 eV per atom on average, and a compound carries its elements' errors in proportion.", "The states at the Fermi level are averaged over about 0.1 eV.", "A label such as Gd1 counts that element's sites, in the structure's order.", "Our list of phases has no other structure of this formula, so none was compared.", "r²SCAN puts grey tin, the reference for Sn, about 0.1 eV per atom too far below white tin, the metal (against the real difference in Mehl et al., arXiv:2010.07168). So a metal's formation energy can be about 0.1 eV too high for each Sn atom, as our fit to measured intermetallics also finds, with a wide scatter. That changes its energy above the hull only where elemental Sn is a competing phase.", "r²SCAN can choose the wrong magnetic order in a metal."], "structure": {"cell": {"a": 9.318, "b": 9.632, "c": 10.489}, "sites": [["Gd", "8l", 0, 0.3009, 0.2329], ["Gd", "8m", 0.1894, 0, 0.1718], ["Gd", "8n", 0.2971, 0.3132, 0], ["Ni", "4g", 0, 0.1496, 0], ["Ni", "4i", 0, 0, 0.3794], ["Sn", "2b", 0, 0.5, 0.5], ["Sn", "2d", 0.5, 0, 0.5]], "relaxed_in": "r²SCAN", "before_relaxation": {"source": "a calculated one from the Open Quantum Materials Database", "space_group": "Immm", "cell": {"a": 9.325, "b": 9.846, "c": 10.245}, "sites": [["Gd", "8l", 0, 0.2972, 0.2322], ["Gd", "8m", 0.1908, 0, 0.1762], ["Gd", "8n", 0.2918, 0.3167, 0], ["Ni", "4g", 0, 0.1462, 0], ["Ni", "4i", 0, 0, 0.3785], ["Sn", "2b", 0, 0.5, 0.5], ["Sn", "2d", 0.5, 0, 0.5]]}}, "values": {"formation_energy_eV_per_atom": -0.376, "energy_above_hull_meV_per_atom": 37, "cohesive_energy_eV_per_atom": 4.45, "band_gap_eV": 0.0, "states_at_fermi_level_per_eV_per_atom": 0.6, "unenhanced_sommerfeld_coefficient_mJ_per_K2_per_mol_of_atoms": 1.42, "density_g_per_cm3": 8.32, "volume_Å3_per_atom": 26.15, "magnetic_order": "antiferromagnetic", "kind_of_order_is_decided_in_this_method": true, "net_moment_μB_per_formula_unit": 0.0, "formation_energy_with_spin_orbit_eV_per_atom": -0.379, "band_gap_with_spin_orbit_eV": 0.0, "states_at_fermi_level_with_spin_orbit_per_eV_per_atom": 0.6, "dimensions_of_bonding": 3, "is_polar": false, "nearest_neighbours_Å": {"Ni–Ni": 2.53, "Gd–Ni": 2.8, "Gd–Sn": 3.11}, "neighbours": {"Gd1": "2 Ni at 2.84 and 3.28 Å, 2 Sn at 3.11 and 3.40 Å and 8 Gd at 3.45 to 3.69 Å", "Gd2": "3 Ni (1 at 2.80 and 2 at 2.90 Å), 1 Sn at 3.41 Å and 8 Gd at 3.45 to 3.65 Å", "Gd3": "3 Ni (2 at 2.90 and 1 at 3.19 Å), 2 Sn at 3.30 and 3.56 Å and 10 Gd at 3.55 to 3.89 Å", "Ni1": "8 Gd (2 at 2.84, 4 at 2.90 and 2 at 3.19 Å), 1 Ni at 2.88 Å and 1 Sn at 3.38 Å", "Ni2": "1 Ni at 2.53 Å and 8 Gd (2 at 2.80, 4 at 2.90 and 2 at 3.28 Å)", "Sn1": "12 Gd (4 at 3.40, 4 at 3.41 and 4 at 3.56 Å) [icosahedron]", "Sn2": "8 Gd (4 at 3.11 and 4 at 3.30 Å) and 2 Ni at 3.38 Å"}, "lowest_mixture_of_other_formulas": [{"formula": "Gd12Ni6Sn", "space_group": "Im-3", "share_of_atoms": 0.704, "formation_energy_eV_per_atom": -0.35, "structure_is_by_analogy": true}, {"formula": "Gd5Sn3", "space_group": "I4/mcm", "share_of_atoms": 0.198, "formation_energy_eV_per_atom": -0.842, "structure_is_by_analogy": true}, {"formula": "Gd", "share_of_atoms": 0.099}], "energy_above_that_mixture_meV_per_atom": 37}, "notes_on_the_results": {"notes": ["The formation energy is relative to ferromagnetic hcp Gd, ferromagnetic fcc Ni and grey Sn.", "The relaxed crystal is itself among the listed phases, one built by analogy."]}, "run_times": {"relaxation_and_ground_state": ["r²SCAN single point (18 atoms, 3×3×3 k-mesh, spin-polarised): 54 s on 4 vCPUs (AMD EPYC).", "r²SCAN single point, 25 runs (spin-polarised): from 20 s (18 atoms, 72 k-points, light settings) to 1.7 min (36 atoms, 96 k-points) on 16 vCPUs (AMD EPYC), summing to 22 min.", "r²SCAN relaxation, 4 runs (spin-polarised): from 92 s (18 atoms, 96 k-points, 11 steps) to 3.3 min (18 atoms, 96 k-points, 7 steps) on 16 vCPUs (AMD EPYC), summing to 8.1 min.", "r²SCAN single point with band energies (36 atoms, 96 k-points, bands at 84 k-points, spin-polarised): 4.4 min on 16 vCPUs (AMD EPYC).", "r²SCAN single point with density of states (36 atoms, 24 k-points, 192-point k-mesh for the density of states, spin-polarised): 98 s on 16 vCPUs (AMD EPYC).", "r²SCAN+SOC single point with density of states (36 atoms, 24 k-points, 192-point k-mesh for the density of states): 11 min on 16 vCPUs (AMD EPYC).", "Together these used 13 vCPU-hours."]}}